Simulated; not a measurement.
{"formula": "CaNbO3", "space_group": "R-3c", "property": "band gap", "method": {"name": "HSE06, without phonons or spin–orbit coupling", "program": "dft", "known_error": "In our tests HSE06 left no gap in two magnets that are measured to have one of about 1 eV or more."}, "notes": ["The calculation keeps the crystal's symmetry, so it could miss a gap that needs orbitals or charges to order, or atoms to pair.", "An atomic sphere holds only a third to three quarters of a 4d or 5d ion's spin.", "The remaining notes are on the crystal's structure and ground state.", "Without a U, r²SCAN can turn an insulating oxide or halide with moments into a metal.", "r²SCAN can give a metal moments that are too large, or that the real one lacks, and can choose the wrong order."], "caution": "Some of these results are doubtful; see the notes after them.", "values": {"band_gap_eV": 0.0, "sizes_of_the_largest_moments_within_atomic_spheres_μB": {"Nb": 0.47}}, "structure": {"cell": {"a": 5.617, "c": 13.574}, "sites": [["Ca", "6a", 0, 0, 0.25], ["Nb", "6b", 0, 0, 0], ["O", "18e", 0.4209, 0, 0.25]], "relaxed_in": "r²SCAN", "starting_structure": "a calculated one from the Open Quantum Materials Database"}, "ground_state": {"method": "r²SCAN", "program": "dft", "energy_above_hull_meV_per_atom": 85, "band_gap_eV": 0.0, "magnetic_order": "ferromagnetic", "kind_of_order_is_decided_in_this_method": false}, "notes_on_the_results": {"notes": ["It isn't counted as a half-metal in HSE06: the minority spin has a gap of 4.93 eV, but the Fermi level lies at or beyond its upper edge.", "HSE06's state is the lower of two that were found with the d or f orbitals filled differently, by 1 meV per atom.", "HSE06's run for the gap ends with other moments than the ground state's: the net moment per formula unit goes from 0.17 to 0.99 μB and the moment on one Nb goes from 0.08 to 0.47 μB.", "The remaining notes are on the crystal's structure and ground state.", "Another structure of this formula, one from the Materials Project in space group Pnma, lies 23 meV per atom below the crystal.", "The magnetic order is undecided, since a rougher run with opposed spins, which are slight within the atomic spheres, ended near or below parallel spins and wasn't followed up."]}, "run_times": {"this_property": ["HSE06 single point with band energies, 2 runs (10 atoms, 5×5×5 k-mesh, bands at 7 k-points, spin-polarised): 42 to 57 s each on 16 vCPUs (AMD EPYC).", "PBEsol+U single point, 3 runs (10 atoms, 3×3×3 k-mesh, spin-polarised): 8 to 29 s each on 4 vCPUs (AMD EPYC), summing to 57 s.", "PBEsol+U search for the lowest filling of the orbitals (10 atoms, 3×3×3 k-mesh, spin-polarised, light settings): 1.9 min on 4 vCPUs (AMD EPYC).", "PBEsol+U single point, 3 runs (10 atoms, 3×3×3 k-mesh, spin-polarised): 6 to 11 s each on 4 vCPUs (AMD EPYC), summing to 26 s.", "Together these used 39 vCPU-minutes."]}}